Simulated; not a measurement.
{"formula": "MoSeS", "space_group": "R3m", "property": "point defect", "of": {"defect": "Mo vacancy"}, "method": {"name": "r²SCAN+rVV10 supercell at one k-point, searched from several starting structures in PBEsol, corrected for its size, and set against HSE06's band edges", "program": "VASP 6.6.1, with our DFT code for the band edges and the permittivity, and pydefect 0.10.1 for the correction", "known_error": "This sort of defect wasn't checked systematically, but donors' levels deeper than 0.1 eV were 0.4 eV from measured ones on average, and anion vacancies' 0.6 eV; formation energies were 0.5 eV off for Schottky and Frenkel pairs, nearly all in halides, and a like calculation of neutral oxygen vacancies was 0.8 eV off."}, "notes": ["Charges from +2 to −4 were calculated, in a supercell of 48 atoms whose images lie 9.8 Å apart. There, at one mean-value k-point, away from Γ, VASP relaxed 49 defect structures with PBEsol, and then, with r²SCAN+rVV10, the best at each charge that the defect held. A relaxation stops, often at its first step in the second functional, once it is predicted to gain under 4 meV more in the first or 8 meV in the second, and that gain is counted. One that runs out of steps may have up to 50 meV left. The size correction (after Kumagai and Oba) uses a static permittivity of 6.6 to 16.0 by axis."], "caution": "Some of these results are doubtful; see the notes after them.", "structure": {"cell": {"a": 3.241, "c": 19.07}, "sites": [["Mo", "3a", 0, 0, 0], ["Se", "3a", 0, 0, 0.2447], ["S", "3a", 0, 0, 0.4131]], "relaxed_in": "r²SCAN+rVV10", "starting_structure": "a calculated one from the Open Quantum Materials Database"}, "values": {"host_band_gap_eV": 1.38, "stable_charges": [0, -1, -2, -3], "further_charges_may_be_stable": true, "transition_levels": [{"charges": "0/-1", "above_valence_band_eV": 0.35, "below_conduction_band_eV": 1.02}, {"charges": "-1/-2", "above_valence_band_eV": 0.76, "below_conduction_band_eV": 0.61}, {"charges": "-2/-3", "above_valence_band_eV": 1.15, "below_conduction_band_eV": 0.22}], "formation_energy_with_fermi_level_at_valence_band_top_eV": {"+2": 5.0, "+1": 4.56, "0": 4.23, "-1": 4.58, "-2": 5.34, "-3": 6.49, "-4": 8.08}, "formation_energy_with_fermi_level_in_mid_gap_eV": 3.9, "growth_for_these_energies": {"favours_the_defect": "most", "chemical_potentials_from_elements_at_0_K_eV": {"Mo": -2.27}, "in_equilibrium_with": ["the phases into which the crystal would decompose, in its place", "elemental Se", "solid MoS₂ from the Materials Project", "solid Mo₃Se₄S₂ from our own calculations"]}, "opposite_growth": {"chemical_potentials_from_elements_at_0_K_eV": {"Mo": 0.0}, "in_equilibrium_with": ["the phases into which the crystal would decompose, in its place", "elemental Mo"], "adds_to_formation_energy_eV": 2.27}, "unpaired_electrons": {"0": 0, "-1": 1, "-2": 0, "-3": 1}, "capture_of_a_carrier": {"charge_before": -2, "captures": "hole", "zero_phonon_line_eV": 0.76, "relaxation_energy_eV": 0.06, "mean_phonon_energy_meV": null, "huang_rhys_factor": null, "classical_barrier_to_nonradiative_capture_eV": null, "emission_peak_if_radiative_eV": 0.7, "emission_width_at_300_K_eV": 0.13}}, "ground_state": {"method": "r²SCAN+rVV10", "program": "our DFT code", "energy_above_hull_meV_per_atom": 7, "magnetic_order": "none"}, "notes_on_the_results": {"notes": ["Aligned by the mean electrostatic potential, HSE06's valence-band top lies 0.24 eV below r²SCAN+rVV10's, and its conduction-band bottom 0.19 eV above r²SCAN+rVV10's, whose gap is 0.94 eV with the supercell's settings. Unless it is said below, a deep level stays put while those edges move, so its depth changes by that edge's shift.", "No positive state was found to be stable in the gap (though the crossing (+1/0) lies only 0.33 eV inside the valence band).", "At a charge of −3, with one unpaired electron and 83% of the atoms' spin on six Mo and two Se, its 3 nearest S (at first 2.41 Å away) move about 0.1 Å outwards, and its 3 nearest Se (at first 2.52 Å away) move by up to 0.1 Å outwards and 0.2 Å inwards. At a charge of −2, its 3 nearest S (at first 2.41 Å away) move by up to 0.2 Å outwards, and its 3 nearest Se (at first 2.52 Å away) move by up to 0.1 Å outwards and 0.3 Å inwards. At a charge of −1, with one unpaired electron and 79% of the atoms' spin on four Mo and one Se, its 3 nearest S (at first 2.41 Å away) move by up to 0.2 Å outwards, and its 3 nearest Se (at first 2.52 Å away) move by up to 0.1 Å outwards and 0.2 Å inwards. At a charge of 0, its 3 nearest S (at first 2.41 Å away) move by up to 0.3 Å outwards and 0.1 Å inwards, and its 3 nearest Se (at first 2.52 Å away) move by up to 0.1 Å outwards and 0.2 Å inwards.", "These energies put the crystal 7 meV per atom above its competing phases of other formulas, which is within the functional's error, so it is taken as level with them, which narrows the chemical potentials' range or fixes them.", "At a charge of −2 the defect can capture a hole from the valence-band top, which frees 0.76 eV. The atoms then move, by 2.0 amu^½ Å in mass-weighted distance, and give 0.06 eV to phonons, so the emission peaks at 0.70 eV. They relax too little within the cell for the phonons' energy to be told from noise, but by a classical estimate the band is 0.13 eV wide at half its height at 300 K. As it came, that energy is 23 meV, for a Huang–Rhys factor of 2.7, which is only for information. The two states' parabolas cross 2.0 eV up, which is the classical barrier to capture without light. Any error in HSE06's gap passes into these energies. With so little relaxation the barrier can't be told from noise either. In our tests in GaN, this method's emission peaks were 0.15 to 0.9 eV too low.", "At a charge of −2 or above, the vacancy's holes can bond the anions around it in many ways. So further starting structures brought those anions together, or moved one towards the empty site. The most promising new structures, if any, were also relaxed in r²SCAN+rVV10, and count where it finds them clearly lower. A still lower one isn't ruled out. That near the conduction-band bottom, and at so high a charge, (−2/−3) may not lie in the gap at all, given the error of the correction for the cell's size. Not every starting structure settled in the search for a distortion that traps a hole at a charge of −4, so a lower state at a charge of −3 may have been missed.", "The closed shell at a charge of −4 didn't come out stable, but may be, since in r²SCAN the size correction and the valence-band top's move to HSE06's come to over two thirds of its level's height.", "At a charge of +2 and +1, where it isn't stable, the last carriers may be the band's own, which only so small a cell holds near the defect. The size correction reaches 3.5 eV, so the energy at a charge of −3 and −4 is less sure.", "The remaining notes are on the crystal's structure and ground state.", "At its size, the gap in r²SCAN+rVV10 is typically 20 to 40% too narrow, by our tests, and can be under half the real one."]}, "run_times": {"this_property": ["Our DFT code, r²SCAN single point, 2 runs (3 atoms): 3 s (196 k-points) and 4 s (722 k-points) on 4 vCPUs (AMD EPYC).", "Our DFT code, r²SCAN single point with band energies, 3 runs (3 atoms): from 4 s (196 k-points, bands at 37 k-points) to 6 s (432 k-points, bands at 4 k-points) on 4 vCPUs (AMD EPYC), summing to 16 s.", "Our DFT code, HSE06 single point with band energies (3 atoms, 432 k-points, bands at 3 k-points): 39 s on 16 vCPUs (AMD EPYC).", "Our DFT code, r²SCAN DFPT Γ-point phonons, permittivity and Born charges with their ground state (3 atoms, 338 k-points, further k-points of its own for the field's response): 28 s on 4 vCPUs (AMD EPYC).", "pydefect, finite-size charge corrections, 56 runs: 2 to 4 s each on 4 vCPUs (AMD EPYC), summing to 2.4 min.", "Its runs, timed or not, include those on the perfect crystal, and any on an element, but not those behind its hull of competing phases."]}}